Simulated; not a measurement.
{"formula": "Sc5ZrRu4", "space_group": "P4/mmm", "property": "electric field gradients and quadrupole couplings", "method": {"name": "r²SCAN", "program": "dft", "known_error": "In our tests on 74 crystals, none a known magnet or with a U, 83 quadrupole couplings lay typically 10% from the measured ones, but small ones can be far off, and in four salts with nearly degenerate d orbitals Fe's Mössbauer splittings were mostly 1.6 to 3 times too large."}, "notes": ["The gradients are for atoms at rest. Vzz is the tensor's principal value of largest size. A coupling is the size of eQVzz/h, for the isotope's tabulated quadrupole moment Q (Stone, IAEA, INDC(NDS)-0833, 2021). A site's number counts its element's sites in the structure's order.", "The gradients are those of the magnetic state, whose order, uneven filling of the orbitals or slight distortion can give a site a gradient or an asymmetry that the structure's symmetry forbids. Where it makes a site's atoms differ, the largest is given. An NQR line leaves out the hyperfine field of that order, which would split it."], "caution": "Some of these results are doubtful; see the notes after them.", "structure": {"cell": {"a": 3.205, "c": 17.447}, "sites": [["Sc", "1a", 0, 0, 0], ["Sc", "2g", 0, 0, 0.1815], ["Sc", "2g", 0, 0, 0.3605], ["Zr", "1d", 0.5, 0.5, 0.5], ["Ru", "2h", 0.5, 0.5, 0.092], ["Ru", "2h", 0.5, 0.5, 0.2774]], "relaxed_in": "r²SCAN", "starting_structure": "a calculated one from the Alexandria database"}, "values": {"sites": {"Sc1": {"Vzz_1e21_V_per_m2": 0.14, "asymmetry": 0.0, "Vzz_axis": "along c", "isotope": "45Sc", "quadrupole_coupling_size_MHz": 0.722, "highest_NQR_line_MHz": 0.155}, "Sc2": {"Vzz_1e21_V_per_m2": -0.01}, "Sc3": {"Vzz_1e21_V_per_m2": 0.58, "asymmetry": 0.0, "Vzz_axis": "along c", "isotope": "45Sc", "quadrupole_coupling_size_MHz": 3.06, "highest_NQR_line_MHz": 0.656}, "Zr": {"Vzz_1e21_V_per_m2": -1.82, "asymmetry": 0.0, "isotope": "91Zr", "quadrupole_coupling_size_MHz": 7.73, "highest_NQR_line_MHz": 2.32}, "Ru1": {"Vzz_1e21_V_per_m2": -0.39, "asymmetry": 0.0, "isotope": "101Ru", "quadrupole_coupling_size_MHz": 4.35, "highest_NQR_line_MHz": 1.31}, "Ru2": {"Vzz_1e21_V_per_m2": 2.17, "asymmetry": 0.0, "isotope": "101Ru", "quadrupole_coupling_size_MHz": 24.1, "highest_NQR_line_MHz": 7.24}}}, "ground_state": {"method": "r²SCAN", "program": "dft", "energy_above_hull_meV_per_atom": 117, "magnetic_order": "ferromagnetic", "kind_of_order_is_decided_in_this_method": false}, "notes_on_the_results": {"notes": ["At Zr, Ru1 and Ru2, a coarser mesh of k-points may change the gradient by up to a quarter, or by 0.04 × 10²¹ V/m² where it is small.", "At Sc2 the asymmetry comes out as 0.00, with Vzz along c, and 45Sc's coupling and highest NQR line as 0.048 and 0.01 MHz. Only Vzz is given as a value, and it shows only that the gradient is near zero, since in a metal so small a one may be mostly the k-mesh's noise.", "The remaining notes are on the crystal's structure and ground state.", "The magnetic order is undecided, since the lowest states are too close to rank with confidence. DFT often gives a metal weak moments that the real one lacks, so this one's may not be real."]}, "run_times": {"this_property": ["r²SCAN single point with electric field gradients, 2 runs (10 atoms, spin-polarised): 35 s (1,024 k-points) and 1.9 min (2,166 k-points) on 16 vCPUs."]}}